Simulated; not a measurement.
{"formula": "LaMgAu4Sn2", "space_group": "R-3m", "property": "Bader charges", "method": {"name": "r²SCAN, with Bader's analysis of the density", "program": "our DFT code", "known_error": "In our tests on over 100 crystals, our DFT code's and VASP's mean charges of an element differed by 0.01 e in the median, and by about 0.3 e at most, in perchlorates, where our DFT code's match a calculation with all the electrons."}, "notes": ["Sites are numbered by element in the order of the structure's list, and are given only where an element's atoms differ by 0.05 e or more.", "A Bader charge is not an oxidation state: in a salt it's usually smaller, and in an alloy it also counts how the atoms share the space.", "Our own script averages the atoms' charges, and gives any maximum of the density on a bond between two like atoms of a non-metal or metalloid to those atoms.", "Electrons between the atoms, as in an electride, count as an atom's unless the density has a maximum there.", "The values leave out spin–orbit coupling."], "values": {"mean_charges_e": {"La": 1.63, "Mg": 1.64, "Au": -1.02, "Sn": 0.41}, "charges_of_unlike_sites_e": {"Au1": -0.91, "Au2": -1.14}, "mean_basin_volumes_Å3": {"La": 21.9, "Mg": 5.7, "Au": 25.7, "Sn": 21.4}}, "structure": {"cell": {"a": 4.742, "c": 26.677}, "sites": [["La", "3a", 0, 0, 0], ["Mg", "3b", 0, 0, 0.5], ["Au", "6c", 0, 0, 0.142], ["Au", "6c", 0, 0, 0.3951], ["Sn", "6c", 0, 0, 0.2483]], "relaxed_in": "r²SCAN", "starting_structure": "a calculated one from the Alexandria database"}, "ground_state": {"method": "r²SCAN", "program": "our DFT code", "energy_above_hull_meV_per_atom": 44, "magnetic_order": "none"}, "run_times": {"this_property": ["Our DFT code, r²SCAN single point with Bader charges (8 atoms, 578 k-points): 33 s on 4 vCPUs (AMD EPYC)."]}}